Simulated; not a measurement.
{"formula": "Bi10O12(SeO4)3", "space_group": "C2", "property": "point defect", "of": {"defect": "Pb on Bi's site", "site": ["Bi", "4c", 0.2412, 0.4961, 0.8152]}, "method": {"name": "HSE06 supercell at one k-point, with the atoms held where r²SCAN left them after a search in PBEsol, and corrected for its size", "program": "VASP 6.6.1, with our DFT code for the band gap and the permittivities, and pydefect 0.10.1 for the correction"}, "notes": ["Only the nearest neighbours are listed, so longer bonds may be left out.", "In such a compound of Bi, HSE06's gap may be too wide as well as too narrow, and the levels' depths err with it.", "The remaining notes are on the crystal's structure and ground state.", "With spin–orbit coupling a gap in r²SCAN is usually too narrow, so it needn't be nearer the real one than the gap without."], "caution": "Some of these results are doubtful; see the notes after them.", "structure": {"cell": {"a": 23.791, "b": 5.706, "c": 8.502, "beta": 97}, "sites": [["Bi", "4c", 0.0347, 0, 0.3156], ["Bi", "4c", 0.077, 0.4985, 0.5877], ["Bi", "4c", 0.1463, 0.4959, 0.2398], ["Bi", "4c", 0.1933, 0.9236, 0.5443], ["Bi", "4c", 0.2412, 0.4961, 0.8152], ["Se", "2a", 0, 0.4875, 0], ["Se", "4c", 0.1304, 0.9728, 0.9177], ["O", "2b", 0, 0.2064, 0.5], ["O", "2b", 0, 0.7231, 0.5], ["O", "4c", 0.0201, 0.3278, 0.8553], ["O", "4c", 0.0526, 0.6543, 0.079], ["O", "4c", 0.0798, 0.9031, 0.7759], ["O", "4c", 0.1007, 0.274, 0.3942], ["O", "4c", 0.1077, 0.7578, 0.4154], ["O", "4c", 0.1127, 0.0972, 0.0794], ["O", "4c", 0.1686, 0.7366, 0.9735], ["O", "4c", 0.1739, 0.1518, 0.8371], ["O", "4c", 0.1771, 0.5726, 0.6336], ["O", "4c", 0.2207, 0.7593, 0.3395], ["O", "4c", 0.2235, 0.2758, 0.3129]], "relaxed_in": "r²SCAN", "starting_structure": "a guess, made by putting other elements into another crystal's structure, and relaxing or resizing it with learned potentials"}, "values": {"host_band_gap_eV": 3.91, "stable_charges": [2, -1], "further_charges_may_be_stable": true, "transition_levels": [{"charges": "+2/-1", "above_valence_band_eV": 1.03, "below_conduction_band_eV": 2.88}]}, "ground_state": {"method": "r²SCAN", "program": "our DFT code", "energy_above_hull_meV_per_atom": 0, "magnetic_order": "none"}, "notes_on_the_results": {"notes": ["Charges from +3 to −1 were calculated, in a supercell of 74 atoms whose images lie 10.2 Å apart. There, at one mean-value k-point, away from Γ, VASP relaxed 19 defect structures with PBEsol, and then, with r²SCAN, the best at each charge that the defect held. A relaxation stops, often at its first step in the second functional, once it is predicted to gain under 4 meV more in the first or 8 meV in the second, and that gain is counted. One that runs out of steps may have up to 50 meV left. The size correction (after Kumagai and Oba) uses a static permittivity of 20 to 44 by axis. Of three sites it is on the one that is lowest at a charge of −1, by 0.21 and 0.26 eV in PBEsol. Its other charges were started only there, and on another site its levels may differ. Of the five sites that Bi has, only three were calculated.", "VASP then ran HSE06 on five of the defect's structures and on the perfect cell, with the atoms held. Those are the states that were stable in r²SCAN or might become so, and the hybrid hasn't tested any other charge. The valence-band top is the perfect cell's highest level, moved by r²SCAN's step from its k-point to the true top, and the gap of 3.9 eV is HSE06's by our DFT code. These values leave out spin–orbit coupling, which narrows the ground state's gap by 0.28 eV.", "As the Fermi level rises through the gap, the defect's charge goes from +2 to −1. (+2/−1) lies 1.03 eV above the valence-band top and 2.88 eV below the conduction-band bottom. It takes more than one electron at once (negative U), and there the charge +1 lies 0.02 eV higher and 0 lies 0.43 eV higher.", "Counting from the valence-band top, the study from r²SCAN's energies, in the same gap, has (+2/−1) at 0.98 eV.", "At a charge of −1, it has 4 O at 2.21 to 2.62 Å, where Bi had 4 O at 2.08 to 2.56 Å. At a charge of +2, with one unpaired electron and 91% of the atoms' spin on two O, it has 6 O at 2.31 to 2.74 Å, where Bi had 5 O at 2.08 to 2.69 Å, and lies 0.7 Å off the site, and one O atom has moved 1.3 Å off its site, and two O have formed a bond of 1.38 Å.", "At a charge of +2, HSE06 leaves a force of 2.1 eV/Å, net of any in the perfect cell, on an atom, so that state might gain up to some tenths of an eV by relaxing.", "At a charge of +3 at least one starting structure didn't settle, or rearranged the whole cell, and is left out. Spin–orbit coupling is left out, and could move a level in the 6p shell of Pb by half an eV or more, though hardly one in its 6s shell.", "The remaining notes are on the crystal's structure and ground state.", "The ground state's band edges weren't searched for again with spin–orbit coupling, so its gap with that may be too wide.", "Without spin–orbit coupling, a wide gap in r²SCAN of an oxide of Bi is typically within about 10% of the measured edge of absorption."], "on_the_method": {"known_error": "Only two deep acceptors' levels were checked, which were 0.06 and 0.13 eV deeper than measured."}}, "run_times": {"this_property": ["Our DFT code, r²SCAN single point, 2 runs (37 atoms): 15 s (25 k-points) and 37 s (80 k-points) on 16 vCPUs (AMD EPYC).", "Our DFT code, HSE06 single point with band energies (37 atoms, 15 k-points, bands at 6 k-points): 19 min on 16 vCPUs (Intel Xeon).", "Our DFT code, r²SCAN single point with band energies (37 atoms, 36 k-points, bands at 4 k-points): 30 s on 16 vCPUs (Intel Xeon).", "Our DFT code, r²SCAN DFPT Γ-point phonons, permittivity and Born charges with their ground state (37 atoms, 25 k-points, further k-points of its own for the field's response): 4.6 min on 16 vCPUs (AMD EPYC).", "Our DFT code, r²SCAN DFPT Γ-point phonons with their ground state (37 atoms, 80 k-points): 14 min on 16 vCPUs (AMD EPYC).", "pydefect, finite-size charge corrections, 33 runs: 2 to 3 s each on 4 vCPUs (Intel Xeon), summing to 71 s.", "Its runs, timed or not, include those on the perfect crystal, and the semilocal search for the defect's structures."]}}